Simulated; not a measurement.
{"formula": "Pd2In3", "space_group": "P-3m1", "property": "relaxed structure and ground state", "method": {"name": "PBE", "program": "VASP 6.6.1", "in_general": "The crystal is relaxed with density functional theory in VASP, a plane-wave PAW code, using PBE, a GGA functional, with spin. DFT starts from a learned potential's guess (PET-MAD or PET-OMat) where that lies near the starting structure, and from the starting structure too where the guess goes far. A few collinear magnetic orders are tried wherever a moment survives, and the relaxation keeps the starting symmetry unless such an order lowers it. All this is at 0 K, for perfectly ordered crystals, without zero-point energy, spin–orbit coupling, a Hubbard U or long-range dispersion forces. VASP gives the energies, forces and stresses, and our own optimiser moves the atoms and the cell, with the stress corrected for the finite cutoff."}, "structure": {"cell": {"a": 4.607, "c": 5.621}, "sites": [["Pd", "2d", "1/3", "2/3", 0.1483], ["In", "1a", 0, 0, 0], ["In", "2d", "1/3", "2/3", 0.6434]], "relaxed_in": "PBE", "starting_structure": "a calculated one from the Materials Project", "before_relaxation": {"space_group": "P-3m1", "cell": {"a": 4.561, "c": 5.564}, "sites": [["Pd", "2d", "1/3", "2/3", 0.15], ["In", "1a", 0, 0, 0], ["In", "2d", "1/3", "2/3", 0.6449]]}}, "values": {"volume_Å3_per_atom": 20.67, "density_g_per_cm3": 8.96, "formation_energy_eV_per_atom": -0.467, "band_gap_eV": 0.0, "magnetic_order": "none"}, "notes_on_the_results": {"notes": ["Relaxed Pd₂In₃: space group P-3m1, 5 atoms in the primitive cell, 20.67 Å³ per atom, 8.96 g/cm³", "Neighbours: Pd has 8 In at 2.78 to 2.91 Å and 3 Pd at 3.14 Å. In1 has 6 Pd at 2.79 Å and 6 In at 3.33 Å. In2 has 5 Pd (1 at 2.78, 1 at 2.84 and 3 at 2.91 Å) and 6 In (3 at 3.11 and 3 at 3.33 Å).", "Formation energy: −0.467 eV per atom, from fcc Pd (space group Fm-3m, ferromagnetic in PBE, unlike the real metal) and tetragonal In (space group I4/mmm).", "Magnetism: no moments. No lower state came from starting with parallel spins.", "Band gap (PBE): none, so it is a metal. The density of states at the Fermi level, averaged over about 0.1 eV, is 0.31 per eV per atom."]}, "run_times": {"this_calculation": ["VASP, PBE single point, 4 runs (5 atoms): from 18 s (288 k-points, light settings) to 69 s (525 k-points) on 16 vCPUs, summing to 2.5 min.", "The learned potential PET-OMat, finite-difference Hessian to precondition DFT's relaxation, 2 runs (5 atoms): 9 to 10 s each on 4 vCPUs (AMD EPYC).", "VASP, PBE relaxation, 2 runs (5 atoms, 3 steps): 49 s (243 k-points) and 71 s (525 k-points) on 16 vCPUs (Intel Xeon).", "VASP, PBE single point with band energies (5 atoms, 525 k-points, bands at 131 k-points): 72 s on 16 vCPUs (AMD EPYC).", "Together these used 92 vCPU-minutes."]}}